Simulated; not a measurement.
{"material": "amorphous SiO₂/largely crystalline HfO₂ with an oxide layer of 75% Ce and 25% Ta", "family": "dipole layers between amorphous silica and largely crystalline hafnia", "design": {"dopant": "Ce", "codopant": "Ta", "share": 25}, "added_cations_1e14_per_cm2": {"Ce": 5.44, "Ta": 1.81}, "method": "Learned potentials made this structure. NEP89 quenched the two films, and PET-MAD relaxed them, and then, with every mass set to 25 u, melted the middle of the stack at 5000 K, held it at 3200 K for 4.5 ps, cooled it to 1400 K in 9 ps and then to 100 K, and relaxed it. r²SCAN at 500 eV (PAW, Γ point, dipole correction) then relaxed it for up to 12 steps, towards 0.12 eV/Å. Atoms tagged 0 stayed where the potentials put them, and those tagged 2 moved as one body. The undoped stacks' and crystalline oxides' values were calculated beforehand in the DFT code, with the same PAW files. A threshold shift is the vacuum step of a blank, which is the same stack with a layer of HfO₂, less this stack's.", "check_against_measurements": "This method missed its check: for six elements, differences between mean shifts were 0.32 V off, where 0.25 was allowed and predicting no change gives 0.44. That supports a large change's direction, and not its size. The other quantities are unchecked. No measured shift was compared for Ce.", "limits": "There is no silicon channel, gate metal or fixed charge, and the layer was put at the interface by hand. The potentials have no explicit long-range electrostatics. PET-MAD's energies favour large dipoles more than r²SCAN's do, so it probably exaggerates differences between layers. The slab's free faces can set its gap. The melt's height is fixed by an assumed volume for each oxide, which the added thickness mostly repeats.", "note": "This is one small glass. Its step scatters from glass to glass by 0.6 to 1.2 V, depending on the layer, so only the mean of many is a prediction. A state's shares are as the DFT code divides it among the atoms, and another division would give other shares.", "zero_of_the_shifts": "The blank only adds HfO₂ to HfO₂, which should shift nothing, yet its vacuum step lies 0.26 ± 0.05 V from that of the stack with no layer, for an unknown cause. So the zero of these shifts is unsure by about that much, and those from the blank were mostly more negative than the measured ones.", "threshold_shift_of_all_cells_V": {"mean": -0.373, "standard_error": 0.055, "cells": 120, "mean_from_the_stack_with_no_layer": -0.098}, "left_out_of_the_mean_because": "the gap was under 0.2 eV", "r2SCAN": {"vacuum_step_hafnia_less_silica_eV": -0.046, "slab_gap_eV": 0.193, "highest_filled_state_shares": {"Si": 0.0, "O": 0.95, "Hf": 0.05, "Ce": 0.0, "Ta": 0.0}, "lowest_empty_state_shares": {"Si": 0.0, "O": 0.04, "Hf": 0.0, "Ce": 0.96, "Ta": 0.0}, "threshold_shift_V": -2.259, "largest_force_left_eV_per_angstrom": 0.109, "dopants": {"Ce": {"effective_coordination_number": 4.84, "oxygen_bond_angstrom": 2.219, "share_of_its_oxygens_on_Si": 0.58, "share_of_its_oxygens_on_Hf": 0.46}, "Ta": {"effective_coordination_number": 5.34, "oxygen_bond_angstrom": 1.953, "share_of_its_oxygens_on_Si": 0.33, "share_of_its_oxygens_on_Hf": 0.75}}, "Si_O_Si_bridges": 38, "oxygens_on_one_Si": 20, "O_O_bonds": 0}, "structure_from_the_learned_potentials": {"cell_angstrom": [10.5, 10.5, 30.0], "elements": "Si O Si Si Si O O Si O O Si O O O O O Si O Si O O O O Si O Si Si O O O O Si O O O Si Si Si O O O Si Si Si Si O Si O O O O O O Si O O Si O O O O O O O O O Si O O Si O O Hf Hf O O O O Hf O Hf O O O O O O O Hf O O O O Hf Hf O O O Hf Hf O O Hf Hf O O O Hf O O O O O O O Hf Hf O Hf O O O O O O O O Hf O Hf O Hf Hf O O Hf O Hf O Hf O Hf Hf O Ce O O Ce O O O O Ce O O Ce O O O Ta O O Ce O Ta O O Ce O", "tags": "0001010000011000011101010110001101000011101101101010110000110100111010112122212111221112112122221221222122112211222122111122111212112112212211111111111111111111111111111", "positions_angstrom": [[4.517, 4.554, 6.365], [3.075, 4.313, 7.058], [4.161, 9.939, 6.382], [8.727, 7.307, 12.168], [8.043, 7.101, 6.448], [4.328, 0.513, 10.372], [4.951, 3.144, 5.708], [3.866, 0.668, 8.863], [1.1, 3.578, 8.725], [8.564, 9.489, 8.814], [5.426, 1.963, 6.726], [8.935, 2.352, 12.968], [1.497, 3.058, 18.858], [9.339, 2.092, 8.453], [1.422, 2.11, 6.618], [8.844, 5.83, 5.851], [1.598, 0.598, 7.198], [7.068, 9.7, 10.772], [4.915, 1.127, 11.757], [5.732, 5.539, 12.457], [9.036, 8.365, 6.51], [7.603, 2.404, 15.734], [6.899, 2.22, 7.291], [1.971, 2.754, 15.846], [2.257, 0.732, 8.677], [5.016, 6.355, 11.203], [8.641, 9.718, 10.406], [7.51, 6.721, 7.945], [4.508, 1.939, 8.079], [8.569, 0.456, 6.556], [3.553, 1.689, 12.492], [2.087, 1.507, 13.221], [5.689, 4.797, 7.472], [5.634, 0.806, 15.492], [2.621, 10.382, 6.163], [6.006, 6.187, 8.244], [9.541, 4.578, 6.567], [8.461, 1.982, 7.072], [1.966, 6.046, 13.71], [5.779, 6.02, 9.82], [0.954, 1.826, 12.085], [9.264, 9.726, 7.346], [6.015, 2.41, 15.289], [0.364, 6.027, 14.017], [1.624, 3.633, 7.172], [3.648, 1.87, 18.681], [6.236, 9.033, 11.972], [5.227, 0.574, 5.91], [3.557, 5.698, 11.286], [0.638, 4.596, 6.308], [9.696, 3.24, 10.675], [5.017, 7.252, 7.523], [4.311, 5.534, 14.712], [5.344, 6.712, 17.568], [9.304, 4.631, 8.2], [4.519, 5.859, 5.374], [5.155, 7.275, 5.897], [0.322, 10.137, 7.391], [9.923, 7.103, 13.238], [0.401, 2.341, 15.9], [6.736, 7.377, 5.513], [2.243, 2.886, 14.188], [4.384, 8.617, 5.476], [4.37, 9.854, 8.022], [9.283, 8.401, 11.1], [9.37, 0.569, 10.955], [9.885, 1.924, 11.72], [8.979, 3.137, 6.05], [5.504, 7.705, 18.838], [10.008, 3.449, 9.085], [5.964, 2.313, 11.433], [10.37, 4.514, 13.894], [3.552, 2.847, 23.106], [1.708, 6.673, 20.463], [8.795, 1.436, 22.62], [3.554, 1.475, 24.58], [1.804, 3.965, 22.804], [0.287, 0.254, 20.459], [0.053, 2.851, 23.101], [8.566, 10.155, 19.536], [5.138, 1.654, 20.328], [2.45, 4.107, 16.559], [5.3, 1.437, 22.62], [3.549, 6.735, 24.551], [7.059, 9.384, 17.422], [10.463, 7.964, 20.821], [0.064, 5.356, 20.895], [1.807, 9.222, 22.792], [8.914, 6.556, 20.535], [5.307, 3.725, 19.315], [7.052, 4.296, 24.624], [2.71, 5.132, 19.925], [3.548, 4.293, 24.626], [0.055, 8.105, 23.072], [5.3, 5.443, 24.19], [8.8, 3.962, 22.809], [1.743, 0.257, 14.099], [3.558, 9.531, 24.61], [8.805, 0.181, 24.198], [0.095, 9.275, 19.031], [5.3, 3.963, 22.814], [0.054, 4.296, 24.619], [7.055, 8.102, 23.076], [3.385, 4.006, 18.523], [0.051, 6.735, 24.544], [5.298, 6.69, 22.598], [3.49, 2.673, 21.024], [10.34, 4.122, 19.29], [5.309, 9.22, 22.795], [1.804, 6.695, 22.594], [2.189, 8.643, 15.81], [4.11, 9.784, 17.645], [7.049, 1.477, 24.581], [0.056, 9.533, 24.61], [0.054, 1.476, 24.571], [1.025, 10.276, 16.034], [3.556, 8.103, 23.074], [7.049, 6.736, 24.552], [8.972, 1.405, 20.503], [3.438, 7.733, 21.004], [5.734, 10.023, 20.098], [7.784, 4.68, 14.21], [8.796, 6.692, 22.595], [7.059, 9.532, 24.615], [8.656, 7.627, 18.77], [3.935, 5.921, 17.733], [10.112, 8.803, 17.014], [1.804, 5.443, 24.183], [7.36, 8.167, 12.904], [7.049, 2.849, 23.107], [0.034, 2.716, 20.952], [9.484, 6.672, 17.072], [8.802, 5.443, 24.185], [1.1, 0.184, 18.014], [8.33, 4.93, 19.523], [5.307, 0.181, 24.199], [1.808, 1.439, 22.618], [9.301, 3.397, 15.169], [8.804, 9.22, 22.793], [1.807, 0.181, 24.196], [5.19, 3.047, 16.559], [1.87, 1.561, 20.255], [3.801, 8.998, 19.55], [7.312, 7.878, 20.918], [7.353, 3.884, 12.22], [5.131, 7.51, 16.143], [0.387, 6.487, 15.594], [8.005, 9.69, 15.68], [8.118, 7.404, 15.627], [8.23, 5.898, 11.608], [2.795, 1.4, 16.257], [6.559, 5.69, 17.236], [7.079, 3.549, 18.203], [0.335, 6.004, 18.46], [9.035, 2.52, 18.82], [2.717, 6.733, 15.904], [9.147, 4.607, 16.755], [1.92, 8.255, 19.04], [5.501, 10.332, 12.625], [4.577, 0.983, 17.191], [6.083, 1.369, 18.362], [7.075, 2.246, 20.848], [6.475, 6.252, 14.828], [9.681, 0.029, 15.11], [7.082, 8.964, 19.333], [5.649, 3.134, 13.904], [5.129, 7.946, 11.517], [3.623, 4.499, 13.1], [3.319, 0.14, 20.482]]}, "structure_after_r2SCAN": {"cell_angstrom": [10.5, 10.5, 30.0], "elements": "Si O Si Si Si O O Si O O Si O O O O O Si O Si O O O O Si O Si Si O O O O Si O O O Si Si Si O O O Si Si Si Si O Si O O O O O O Si O O Si O O O O O O O O O Si O O Si O O Hf Hf O O O O Hf O Hf O O O O O O O Hf O O O O Hf Hf O O O Hf Hf O O Hf Hf O O O Hf O O O O O O O Hf Hf O Hf O O O O O O O O Hf O Hf O Hf Hf O O Hf O Hf O Hf O Hf Hf O Ce O O Ce O O O O Ce O O Ce O O O Ta O O Ce O Ta O O Ce O", "tags": "0001010000011000011101010110001101000011101101101010110000110100111010112122212111221112112122221221222122112211222122111122111212112112212211111111111111111111111111111", "positions_angstrom": [[4.517, 4.554, 6.365], [3.075, 4.313, 7.058], [4.161, 9.939, 6.382], [8.571, 7.429, 12.196], [8.043, 7.101, 6.448], [4.27, 0.571, 10.392], [4.951, 3.144, 5.708], [3.866, 0.668, 8.863], [1.1, 3.578, 8.725], [8.564, 9.489, 8.814], [5.426, 1.963, 6.726], [8.719, 2.47, 12.897], [1.182, 3.287, 18.933], [9.339, 2.092, 8.453], [1.422, 2.11, 6.618], [8.844, 5.83, 5.851], [1.598, 0.598, 7.198], [6.986, 9.826, 10.733], [4.764, 1.218, 11.798], [5.575, 5.687, 12.468], [9.036, 8.365, 6.51], [7.371, 2.529, 15.681], [6.899, 2.22, 7.291], [1.745, 2.967, 15.868], [2.257, 0.732, 8.677], [4.916, 6.465, 11.168], [8.57, 9.797, 10.397], [7.51, 6.721, 7.945], [4.508, 1.939, 8.079], [8.569, 0.456, 6.556], [3.385, 1.731, 12.526], [1.926, 1.626, 13.278], [5.689, 4.797, 7.472], [5.324, 1.021, 15.51], [2.621, 10.382, 6.163], [6.006, 6.187, 8.244], [9.541, 4.578, 6.567], [8.461, 1.982, 7.072], [1.751, 6.158, 13.749], [5.717, 6.042, 9.819], [0.799, 1.943, 12.141], [9.264, 9.726, 7.346], [5.768, 2.601, 15.318], [0.152, 6.155, 14.079], [1.624, 3.633, 7.172], [3.375, 2.118, 18.708], [6.131, 9.152, 11.916], [5.227, 0.574, 5.91], [3.44, 5.831, 11.262], [0.638, 4.596, 6.308], [9.646, 3.315, 10.657], [5.017, 7.252, 7.523], [4.113, 5.755, 14.71], [5.043, 6.937, 17.62], [9.304, 4.631, 8.2], [4.519, 5.859, 5.374], [5.155, 7.275, 5.897], [0.322, 10.137, 7.391], [9.735, 7.242, 13.294], [0.174, 2.584, 15.933], [6.736, 7.377, 5.513], [2.08, 3.038, 14.206], [4.384, 8.617, 5.476], [4.37, 9.854, 8.022], [9.177, 8.49, 11.129], [9.288, 0.65, 10.948], [9.743, 2.02, 11.723], [8.979, 3.137, 6.05], [5.187, 7.936, 18.879], [10.008, 3.449, 9.085], [5.774, 2.444, 11.512], [10.13, 4.655, 13.942], [3.184, 3.106, 23.162], [1.374, 6.94, 20.541], [8.428, 1.695, 22.676], [3.187, 1.734, 24.636], [1.437, 4.224, 22.86], [-0.064, 0.488, 20.524], [-0.314, 3.109, 23.157], [8.226, 10.407, 19.561], [4.798, 1.88, 20.409], [2.218, 4.317, 16.588], [4.933, 1.695, 22.676], [3.182, 6.994, 24.607], [6.749, 9.604, 17.446], [10.103, 8.211, 20.858], [-0.283, 5.618, 20.951], [1.44, 9.48, 22.848], [8.565, 6.805, 20.607], [4.974, 3.98, 19.39], [6.685, 4.554, 24.68], [2.368, 5.406, 19.988], [3.182, 4.552, 24.682], [-0.312, 8.364, 23.128], [4.933, 5.702, 24.246], [8.433, 4.221, 22.865], [1.54, 0.408, 14.179], [3.191, 9.79, 24.666], [8.438, 0.439, 24.254], [-0.241, 9.526, 19.097], [4.933, 4.222, 22.87], [-0.313, 4.554, 24.675], [6.688, 8.36, 23.132], [3.055, 4.236, 18.64], [-0.316, 6.994, 24.6], [4.93, 6.949, 22.654], [3.138, 2.929, 21.051], [10.028, 4.35, 19.391], [4.942, 9.478, 22.851], [1.437, 6.954, 22.65], [1.896, 8.82, 15.923], [3.808, 10.029, 17.702], [6.682, 1.736, 24.637], [-0.311, 9.791, 24.666], [-0.313, 1.735, 24.627], [0.78, 10.486, 16.111], [3.189, 8.361, 23.13], [6.682, 6.994, 24.608], [8.63, 1.632, 20.575], [3.097, 7.995, 21.053], [5.404, 10.27, 20.138], [7.55, 4.819, 14.22], [8.429, 6.95, 22.65], [6.692, 9.791, 24.671], [8.344, 7.862, 18.808], [3.639, 6.139, 17.786], [9.81, 9.02, 17.043], [1.436, 5.702, 24.238], [7.214, 8.288, 12.868], [6.682, 3.108, 23.163], [-0.326, 2.959, 21.013], [9.233, 6.895, 17.138], [8.435, 5.702, 24.241], [0.77, 0.428, 18.068], [8.026, 5.182, 19.549], [4.94, 0.44, 24.255], [1.441, 1.697, 22.674], [9.047, 3.603, 15.264], [8.437, 9.479, 22.849], [1.44, 0.44, 24.252], [4.986, 3.284, 16.578], [1.524, 1.798, 20.362], [3.456, 9.242, 19.597], [6.966, 8.134, 20.954], [7.191, 4.033, 12.251], [4.837, 7.711, 16.181], [0.158, 6.646, 15.643], [7.776, 9.934, 15.765], [7.847, 7.609, 15.644], [8.09, 6.016, 11.624], [2.528, 1.609, 16.31], [6.262, 5.923, 17.286], [6.762, 3.75, 18.346], [0.043, 6.203, 18.484], [8.726, 2.75, 18.875], [2.48, 6.916, 15.941], [8.804, 4.854, 16.754], [1.577, 8.5, 19.091], [5.399, 10.421, 12.629], [4.306, 1.215, 17.247], [5.809, 1.608, 18.418], [6.738, 2.494, 20.872], [6.256, 6.394, 14.948], [9.441, 0.301, 15.185], [6.75, 9.201, 19.378], [5.382, 3.343, 13.934], [5.039, 8.069, 11.404], [3.454, 4.673, 13.12], [2.978, 0.387, 20.515]]}, "run_times": ["melt and quench of 2 cells with the learned potential PET-MAD, 64 runs (169 atoms): 2,068 to 5,326 s each on 4 vCPUs (AMD EPYC, Intel Xeon).", "r²SCAN relaxation, 127 runs (169 atoms): 461 to 5,617 s each on 16 vCPUs (AMD EPYC, Intel Xeon).", "HSE06 single point, 4 runs (169 atoms): 771 to 1,297 s each on 16 vCPUs (AMD EPYC, Intel Xeon)."]}